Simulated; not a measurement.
{"formula": "HfRhSn", "space_group": "F-43m", "property": "Mössbauer parameters", "of": {"nucleus": "119Sn"}, "method": {"name": "r²SCAN", "program": "dft", "known_error": "In our tests its isomer shifts missed 27 measured ones by 0.12 mm/s on average, and its splittings were typically a quarter off, and too large for tin(II)."}, "notes": ["The parameters are for atoms at rest. Velocities are for the γ ray of 23.87 keV.", "The isomer shift is against CaSnO₃ or SnO₂, from the density at the nucleus by a straight line that is fitted to the measured shifts of 27 sites. How well it ranks similar crystals hasn't been tested.", "The values leave out spin–orbit coupling."], "values": {"sites": {"Sn": {"isomer_shift_mm_per_s": 1.53, "quadrupole_splitting_mm_per_s": 0}}}, "structure": {"cell": {"a": 6.302}, "sites": [["Hf", "4a", 0, 0, 0], ["Rh", "4c", 0.25, 0.25, 0.25], ["Sn", "4b", 0.5, 0.5, 0.5]], "relaxed_in": "r²SCAN", "starting_structure": "a calculated one from the Open Quantum Materials Database"}, "ground_state": {"method": "r²SCAN", "program": "dft", "energy_above_hull_meV_per_atom": 24, "magnetic_order": "none"}, "notes_on_the_results": {"notes": ["By Löwdin's projections, Sn's valence shell holds 1.34 s and 3.08 p electrons. These counts move charge from anions to cations, so they compare only between sites with like neighbours, and to about 0.03 electron. In a few test crystals an s electron was worth about +3.6 mm/s of shift, and a p electron −0.4.", "The remaining notes are on the crystal's structure and ground state.", "The crystal lies 24 meV per atom above another structure of this formula, one from the Materials Project in space group P-62c."]}, "run_times": {"this_property": ["r²SCAN single point with electric field gradients, 2 runs (3 atoms): 20 s (18×18×18 k-mesh) and 38 s (25×25×25 k-mesh) on 4 vCPUs (AMD EPYC).", "r²SCAN single point (3 atoms, 15×15×15 k-mesh): 47 s on 4 vCPUs (Intel Xeon).", "Together these used 7.0 vCPU-minutes."]}}